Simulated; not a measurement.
{"formula": "PuHI2", "space_group": "R3m", "property": "electric field gradients and quadrupole couplings", "method": {"name": "r²SCAN+rVV10", "program": "dft", "known_error": "In our tests on 74 crystals, none a known magnet or with a U, 83 quadrupole couplings lay typically 10% from the measured ones, but small ones can be far off, and in four salts with nearly degenerate d orbitals Fe's Mössbauer splittings were mostly 1.6 to 3 times too large."}, "notes": ["The gradients are for atoms at rest. Vzz is the tensor's principal value of largest size. A coupling is the size of eQVzz/h, for the isotope's tabulated quadrupole moment Q (Stone, IAEA, INDC(NDS)-0833, 2021). A site's number counts its element's sites in the structure's order.", "Spin–orbit coupling is left out, which can move the gradients at and beside Pu and I. In our tests it moved some heavy elements' by next to nothing, and Bi's in Bi₂Se₃ by over half.", "The gradients are those of the magnetic state, whose order, uneven filling of the orbitals or slight distortion can give a site a gradient or an asymmetry that the structure's symmetry forbids. Where it makes a site's atoms differ, the largest is given. An NQR line leaves out the hyperfine field of that order, which would split it.", "Our tests had no ²H.", "The remaining notes are on the crystal's structure and ground state.", "A partly filled 5f shell has several states in r²SCAN, and a calculation can end in one that is up to 0.1 eV per atom above the lowest, with another gap and another ranking of the magnetic orders.", "r²SCAN puts the filled 5f levels of plutonium too high and the empty ones too low, so the real gap may be much wider than r²SCAN's, as it was by 1.5 to 2 eV in our tests of three dioxides.", "With spin–orbit coupling a gap in r²SCAN+rVV10 is usually too narrow, so it needn't be nearer the real one than the gap without.", "r²SCAN+rVV10 can choose the wrong magnetic order, or give one to a crystal that really has none."], "caution": "The crystal's structure or ground state is in some doubt; see the notes after the results.", "values": {"sites": {"Pu": {"Vzz_1e21_V_per_m2": null}, "H": {"Vzz_1e21_V_per_m2": -0.39, "asymmetry": 0.01, "isotope": "2H", "quadrupole_coupling_size_MHz": 0.027, "highest_NQR_line_MHz": 0.02}, "I1": {"Vzz_1e21_V_per_m2": 9.12, "asymmetry": 0.16, "Vzz_axis": "along c", "isotope": "127I", "quadrupole_coupling_size_MHz": 152, "highest_NQR_line_MHz": 45.3}, "I2": {"Vzz_1e21_V_per_m2": 8.88, "asymmetry": 0.15, "Vzz_axis": "along c", "isotope": "127I", "quadrupole_coupling_size_MHz": 148, "highest_NQR_line_MHz": 44.1}}}, "structure": {"cell": {"a": 4.068, "c": 23.235}, "sites": [["Pu", "3a", 0, 0, 0], ["H", "3a", 0, 0, 0.3333], ["I", "3a", 0, 0, 0.5741], ["I", "3a", 0, 0, 0.7591]], "relaxed_in": "r²SCAN+rVV10", "starting_structure": "a calculated one from the Alexandria database"}, "ground_state": {"method": "r²SCAN+rVV10", "program": "dft", "energy_above_hull_meV_per_atom": 0, "magnetic_order": "antiferromagnetic"}, "notes_on_the_results": {"notes": ["In 10²¹ V/m², Vzz comes out as −13.0 (asymmetry 0.02) at Pu. That isn't given as a value, since the f shell may be partly filled, and this calculation can't be relied on for which of its orbitals are filled.", "By Löwdin's projections, I1's p orbital along the axis of Vzz holds 1.69 electrons, and the two across it 1.71 each on average; I2's p orbital along the axis of Vzz holds 1.68 electrons, and the two across it 1.71 each on average. These counts move charge from anions to cations, so they compare only between sites with like neighbours, and to about 0.03 electron. In our tests an imbalance of under 0.2 electron followed the gradient poorly.", "The remaining notes are on the crystal's structure and ground state.", "The ground state's moments on plutonium are the spins alone, without the orbital moments that spin–orbit coupling brings. The real moments on plutonium, and their order, may be quite different, or they may vanish.", "In its magnetic order, a distortion shifts atoms by up to 0.01 Å, which is averaged out in the structure that is given."]}, "run_times": {"this_property": ["r²SCAN+rVV10 single point with electric field gradients (8 atoms, 168 k-points, spin-polarised): 93 s on 16 vCPUs (Intel Xeon).", "r²SCAN+rVV10 single point (8 atoms, 168 k-points, spin-polarised): 67 s on 16 vCPUs (AMD EPYC).", "Together these used 43 vCPU-minutes."]}}